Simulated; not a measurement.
{"title": "Selective deposition: the packing of a layer of acetone on bare Ru(0001)", "series": [{"series": "Selective deposition: a layer of acetone on each surface", "what_changes": "the surface"}, {"series": "Selective deposition: a layer of each inhibitor on bare Ru(0001)", "what_changes": "the inhibitor"}], "layer": "a layer of C₃H₅O from acetone, held by C–Ru and O–Ru bonds", "equation": "acetone → C₃H₅O* + ½ H₂", "notation": "A star marks what is bound to the surface.", "method": {"slab": "The slab was cut from the bulk crystal, with 4 atomic layers. The lowest 2 are held at the bulk's places. Its pattern was then repeated in a wider cell. For this record DFT relaxed all but the 50 held atoms of the slab's 100 (Ru₁₀₀), in a periodic cell of 13.49 by 13.49 Å at 120° (1.57 nm²) that is 25 Å high.", "dft": "Plane-wave PAW DFT, with a cutoff of 540 eV (around which the plane waves fade out), a 2×2 mesh of k-points shifted from Γ by 0.5 and 0.5 of a step, Gaussian smearing of 0.2 eV and a dipole correction. Each gas is one molecule in a box, at the same cutoff. Structures were converged on r²SCAN+rVV10's own forces, nearly always to 0.04 eV/Å, and to 0.1 unless a doubt says otherwise, by our optimiser, in which a learned potential only chooses the next point. Each energy is then a single point with a search for lower electronic states, magnetic ones included. The values in optB88-vdW, rev-vdW-DF2 and RPBE are such single points on r²SCAN+rVV10's structures, and not those methods' own minima or saddles. RPBE has no dispersion term, so can put a state that dispersion binds, as it does a large adsorbed molecule, far too high.", "form": "Its form is the product of a first reaction on the clean face: scission of one of its C–H bonds. Our rule on r²SCAN+rVV10's rates picked it as the likeliest to last, of the forms that were calculated. The hydrogen that it leaves on the face is taken to go as H₂, with no barrier calculated. The fragment may well go on to lose more, which this layer leaves out.", "search": "Molecules were added one at a time, from 789 starts in all, which the potential PET-MAD (PET-MAD-S 1.6, learned from r²SCAN without spin), with D3(BJ) added, relaxed and ranked. The molecules could change their sites, and evenly spaced starts were tried too. The best were also annealed from 450 K with a second learned potential. At each listed coverage DFT took a few steps from the best few of each search, and relaxed the lowest. A lower packing may exist."}, "known_errors": ["This method's transition states missed our check against measurements: r²SCAN+rVV10 put 18 of 19, mostly of small molecules on silicon and metals, lower against the gas than experiments do, and was off by 0.38 eV on average (76% of their mean size, or 3.7 decades in a rate at 250 °C), and rev-vdW-DF2 by 0.30 eV (59%). A second check judged r²SCAN+rVV10's mean errors by pass marks that we fixed beforehand. Its measurements are mostly of small molecules, and its desorptions mostly of weakly bound ones, near 200 K. The 55 free-energy barriers to desorption from metals were 22% off, mostly too high, which passes, but is no better than guessing one value for all (rev-vdW-DF2 was 30% off, mostly too low, and misses). Without Au and Ag r²SCAN+rVV10's error is 32%, which would miss. The 31 on bare oxides and graphite were 18% off, which passes (rev-vdW-DF2 was 29% off, and misses). The 20 prefactors of desorption were 1.5 decades off, mostly too high, which only just passes, but is no better than guessing one value for all. The 16 free-energy barriers to a first reaction on metals were 26% off, mostly too low, which misses (rev-vdW-DF2 was 26% off, mostly too low, and misses). The 14 free-energy barriers to a layer's decomposition on metals were 51% off, mostly too high, which misses, and is no better than guessing one value for all (rev-vdW-DF2 was 50% off, and misses). The worst was four times too high, in a perfect layer that left its fragments no free site, and 3 more layers gave no value. The 10 chances that a precursor reacts at a collision were 4.2 decades off, too high in 8, which misses, and is no better than guessing one value for all (rev-vdW-DF2 was 4.0 decades off, too high in 8, and misses). About half of those references are our estimates from the dose that saturates a face, whereas the calculation is for its best site. The 12 chances that H₂ or CH₄ reacts at a collision with a metal were 1.6 decades off, too high in 12, which passes (rev-vdW-DF2 was 1.0 decades off, too high in 10, and passes). The 43 full layers' densities were 27% off, which misses. On metals the outcome was right for 42 of 43 molecules that react on heating, and 18 of 27 that leave whole, which misses. Another 5 of its slowest cases hadn't ended. No rate was checked for a precursor of Mo, Ru or Hf, on a native oxide, or for any precursor on a layer.", "Of 30 random early layers that were searched again, twice as hard and from another seed, 28 (nine on conductors) were compared in r²SCAN+rVV10, as the other two had since been given another form. The full layer's count changed in 10 (36%), by one molecule in seven and by two in three, so its density is rough. At the same coverage the mean energy of adding moved by 0.05 eV on average (4% of its mean size), either way. The first molecule's moved by over 0.1 eV in five, and by 0.69 eV (32%) at most.", "Every molecule takes one form, that of the first on the clean face, and counts only if it lies about as close to the face as that. Later reactions, such as further bonds to the face or cross-links, are left out, as are the barriers to adding each molecule. The cell holds a whole number of molecules, so the density comes in steps of 0.63 per nm². A real layer has disorder and gaps that so small a cell can't show.", "Energies are electronic ones, extrapolated to no smearing, with no zero-point, thermal or entropy terms and no spin–orbit coupling. They hold for this slab and coverage, and the slab's size wasn't varied for this case.", "These are calculated steps on ideal slabs, and no forecast of whether or where a film grows, even where the methods agree. A rule that we built on such steps called 22 of 50 published cases of selective deposition rightly (44%), where always saying “no selectivity” gets 25."], "coverages": {"about": "An energy of adding is the equation's, for each molecule that was added since the row before, and is negative where that is favourable. Heights are those of each molecule's top atom above the clean face's four highest heavy atoms. The hidden share and the widest opening (a circle's diameter) are of the molecules' van der Waals spheres, seen from straight above. The spacing is the mean distance to the nearest molecule's foot. Charges are Bader's, for each molecule's largest fragment. All but the energies are r²SCAN+rVV10's.", "in_order": [{"molecules": 0, "per_nm2": 0.0, "dipole_e_Å": 0.04, "work_function_eV": 5.14}, {"molecules": 1, "per_nm2": 0.6, "energy_of_adding_eV": {"r²SCAN+rVV10": -1.31, "rev-vdW-DF2": -1.09, "optB88-vdW": -1.02, "RPBE": 0.19}, "bonds_to_the_face": {"C–Ru": {"for_each_molecule": 3.0, "mean_Å": 2.29}, "O–Ru": {"for_each_molecule": 2.0, "mean_Å": 2.22}}, "heights_Å": [4.1], "spacing_Å": 13.5, "hidden_share": 0.16, "widest_opening_Å": 9.8, "charge_e": -0.61, "dipole_e_Å": 0.41, "work_function_eV": 4.71}, {"molecules": 2, "per_nm2": 1.3, "bonds_to_the_face": {"C–Ru": {"for_each_molecule": 3.0, "mean_Å": 2.31}, "O–Ru": {"for_each_molecule": 1.5, "mean_Å": 2.17}}, "heights_Å": [4.1, 4.3], "spacing_Å": 5.2, "hidden_share": 0.31, "widest_opening_Å": 7.4, "charge_e": -0.59, "dipole_e_Å": 0.69, "work_function_eV": 4.37}, {"molecules": 3, "per_nm2": 1.9, "bonds_to_the_face": {"C–Ru": {"for_each_molecule": 2.7, "mean_Å": 2.29}, "O–Ru": {"for_each_molecule": 1.7, "mean_Å": 2.2}}, "heights_Å": [4.0, 4.1, 4.3], "spacing_Å": 5.4, "hidden_share": 0.47, "widest_opening_Å": 6.9, "charge_e": -0.62, "dipole_e_Å": 0.93, "work_function_eV": 4.08}, {"molecules": 4, "per_nm2": 2.5, "bonds_to_the_face": {"C–Ru": {"for_each_molecule": 2.5, "mean_Å": 2.31}, "O–Ru": {"for_each_molecule": 1.2, "mean_Å": 2.14}}, "heights_Å": [4.0, 4.2, 4.3, 4.6], "spacing_Å": 4.4, "hidden_share": 0.59, "widest_opening_Å": 5.4, "charge_e": -0.57, "dipole_e_Å": 1.21, "work_function_eV": 3.75}, {"molecules": 6, "per_nm2": 3.8, "bonds_to_the_face": {"C–Ru": {"for_each_molecule": 2.3, "mean_Å": 2.28}, "O–Ru": {"for_each_molecule": 1.3, "mean_Å": 2.16}}, "heights_Å": [4.0, 4.0, 4.2, 4.3, 4.5, 4.9], "spacing_Å": 4.2, "hidden_share": 0.85, "widest_opening_Å": 1.9, "charge_e": -0.61, "dipole_e_Å": 1.46, "work_function_eV": 3.43}, {"molecules": 7, "per_nm2": 4.4, "is": "the full layer", "bonds_to_the_face": {"C–Ru": {"for_each_molecule": 2.1, "mean_Å": 2.29}, "O–Ru": {"for_each_molecule": 1.3, "mean_Å": 2.17}}, "heights_Å": [4.1, 4.1, 4.4, 4.4, 4.4, 4.5, 4.6], "spacing_Å": 4.2, "hidden_share": 0.93, "widest_opening_Å": 1.4, "charge_e": -0.56, "dipole_e_Å": 1.7, "work_function_eV": 3.14}, {"molecules": 8, "per_nm2": 5.1, "is": "one more than the full layer", "bonds_to_the_face": {"C–Ru": {"for_each_molecule": 1.9, "mean_Å": 2.26}, "O–Ru": {"for_each_molecule": 1.1, "mean_Å": 2.16}}, "heights_Å": [4.2, 4.3, 4.5, 4.5, 4.5, 4.7, 4.8, 4.8], "spacing_Å": 3.9, "hidden_share": 0.98, "widest_opening_Å": 0.7, "charge_e": -0.53, "dipole_e_Å": 1.92, "work_function_eV": 2.88}]}, "full_layer": {"criterion": "By our own criterion the layer is full once further molecules would each gain over 1.0 eV less than the first, on average. That is, roughly and within bounds of our own, how much more weakly a molecule could bind and still be taken up and stay at 200 °C.", "molecules": 7, "per_nm2": 4.4, "count_by_each_method_among_the_listed_coverages": {"r²SCAN+rVV10": 7, "rev-vdW-DF2": 7, "optB88-vdW": 8, "RPBE": 6}}, "values": [{"quantity": "the energy of adding the first molecule", "eV": {"r²SCAN+rVV10": -1.31, "rev-vdW-DF2": -1.09, "optB88-vdW": -1.02, "RPBE": 0.19}, "agreement": "The slab's 3 methods with dispersion agree on the sign, and span 0.29 eV, or 22% of r²SCAN+rVV10's value. RPBE, without dispersion, has the opposite sign to r²SCAN+rVV10."}, {"quantity": "the mean energy of adding a molecule, up to the full layer", "eV": {"r²SCAN+rVV10": -1.13, "rev-vdW-DF2": -0.9, "optB88-vdW": -0.88, "RPBE": 0.5}, "agreement": "The slab's 3 methods with dispersion agree on the sign, and span 0.25 eV, or 22% of r²SCAN+rVV10's value. RPBE, without dispersion, has the opposite sign to r²SCAN+rVV10."}], "notes": ["On a 3×3 mesh of k-points, r²SCAN+rVV10 moves the first molecule's energy by +0.02 eV (2%).", "On a 3×3 mesh of k-points, r²SCAN+rVV10 moves the full layer's mean energy by +0.01 eV (1%)."], "structure": {"about": "The full layer as r²SCAN+rVV10 relaxed it, in Å, without the hydrogens on carbon. The vacuum lies along +z.", "cell_in_the_plane": [[13.49, 0.0], [-6.74, 11.68]], "molecules": ["C 11.37 -0.28 14.21; C 12.68 -0.38 14.77; C 13.11 0.52 15.88; O 13.48 -1.32 14.42", "C 8.41 1.92 14.21; C 9.23 2.99 14.70; C 8.72 3.92 15.75; O 10.49 3.05 14.43", "C 7.37 6.88 14.20; C 8.70 7.39 14.40; C 8.97 8.46 15.41; O 9.78 6.62 14.12", "C 0.66 8.86 14.25; C -0.61 9.08 14.86; C -1.03 8.33 16.08; O -1.41 9.98 14.43", "C 4.71 1.71 14.20; C 3.36 1.23 14.38; C 3.06 0.18 15.41; O 2.30 2.03 14.10", "C 3.69 6.65 14.20; C 2.92 5.55 14.69; C 3.44 4.65 15.76; O 1.67 5.45 14.40", "C -1.14 5.32 14.41; C -0.53 4.13 15.02; C -0.43 4.06 16.51; O -0.11 3.16 14.37"], "atoms_of_the_face_that_they_are_bonded_to": "Ru 12.11 0.72 12.34; Ru 9.38 0.79 12.26; Ru 4.06 0.76 12.36; Ru 1.39 0.82 12.30; Ru 10.76 3.11 12.33; Ru 8.08 3.09 12.37; Ru 5.38 3.10 12.31; Ru 2.66 3.08 12.28; Ru -0.04 3.12 12.29; Ru 9.48 5.49 12.29; Ru 6.75 5.45 12.32; Ru 4.04 5.49 12.36; Ru 1.37 5.46 12.31; Ru -1.32 5.44 12.31; Ru 8.04 7.78 12.33; Ru 2.73 7.77 12.27; Ru 0.01 7.82 12.35; Ru -2.73 7.73 12.31; Ru 6.77 10.13 12.33; Ru 4.05 10.14 12.31; Ru 1.33 10.09 12.31; Ru -1.38 10.13 12.31"}, "run_times": ["search for a layer's packing with the learned potential PET-MAD and D3(BJ), 11 runs (109 to 199 atoms): 400 to 869 s each on 32 vCPUs (AMD EPYC).", "r²SCAN+rVV10 relaxation, with the learned potential PET-MAD choosing the steps, 3 runs (100 to 154 atoms): 81 to 943 s each on 16 vCPUs (AMD EPYC, Intel Xeon).", "r²SCAN+rVV10 single point, with a search for lower electronic states, 13 runs (100 to 199 atoms): 1,071 to 5,426 s each on 16 vCPUs (AMD EPYC, Intel Xeon).", "anneals by molecular dynamics, and relaxations with a learned potential, and not DFT, 10 runs (109 to 199 atoms): 65 to 167 s each on one shared H100.", "r²SCAN+rVV10 start of a relaxation, with the learned potential PET-MAD choosing the steps, 50 runs (109 to 199 atoms): 173 to 2,188 s each on 16 vCPUs (AMD EPYC, Intel Xeon).", "r²SCAN+rVV10 relaxation of a molecule in the DFT code, with the learned potential PET-MAD choosing the steps, 2 runs (2 to 10 atoms): 11 to 42 s each on 8 vCPUs (AMD EPYC, Intel Xeon).", "r²SCAN+rVV10 single point of a molecule in the DFT code, with a search for lower electronic states, 2 runs (2 to 10 atoms): 20 to 46 s each on 8 vCPUs (AMD EPYC, Intel Xeon).", "search for a layer's weakest molecule with the learned potential PET-MAD and D3(BJ) (163 atoms): 176 s on 16 vCPUs (AMD EPYC).", "rev-vdW-DF2 single point, with a search for lower electronic states, 9 runs (100 to 172 atoms): 710 to 2,453 s each on 16 vCPUs (AMD EPYC, Intel Xeon).", "optB88-vdW single point, with a search for lower electronic states, 9 runs (100 to 172 atoms): 518 to 1,841 s each on 16 vCPUs (AMD EPYC, Intel Xeon).", "RPBE single point, with a search for lower electronic states, 9 runs (100 to 172 atoms): 688 to 2,742 s each on 16 vCPUs (AMD EPYC, Intel Xeon).", "rev-vdW-DF2 single point of a molecule in the DFT code, with a search for lower electronic states, 2 runs (2 to 10 atoms): 18 to 22 s each on 8 vCPUs (AMD EPYC, Intel Xeon).", "optB88-vdW single point of a molecule in the DFT code, with a search for lower electronic states, 2 runs (2 to 10 atoms): 16 to 22 s each on 8 vCPUs (AMD EPYC, Intel Xeon).", "RPBE single point of a molecule in the DFT code, with a search for lower electronic states, 2 runs (2 to 10 atoms): 9 to 12 s each on 8 vCPUs (AMD EPYC, Intel Xeon).", "r²SCAN+rVV10 single point, with a search for lower electronic states, 3 runs (100 to 163 atoms): 842 to 1,810 s each on 32 vCPUs (AMD EPYC, Intel Xeon)."]}